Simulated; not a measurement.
{"formula": "TlCaMnBr6", "space_group": "P-3", "property": "orbital make-up of the electronic states", "method": {"name": "r²SCAN+U+rVV10 (U = 1.7 eV on Mn), with Löwdin's projections of the states", "program": "our DFT code", "known_error": "In our tests on eleven compounds of Cr to Ni, VASP's U, which acts on other orbitals than our DFT code's, gave the d states 1 to 9 points more of the valence edge, in one made the lowest empty state another band's, and moved the d states' centre up by up to 0.4 eV and the anion's p down by up to 0.6 in the five where those were compared, while another choice of orbitals often changes a share by 10 to 60% of itself."}, "notes": ["Our DFT code projects the states on free atoms' orbitals, made orthogonal by Löwdin's method, and our own script averages over energy, so counts and shares are approximate.", "A shell's centre is the mean energy of the middle 80% of its filled states, over all its element's atoms, and its marks are the means around their 10% and 90% points. Its count includes its share of the bonds, so a formally empty shell has one too.", "Energies are from the valence-band top, and states are counted down to −12 eV, or −17 for Tl 6s, Tl 6p and Br 4p. A shell may have gaps between its marks, so its centre is a mean and needn't be a level. Weight in a distant band can pull a mark far out, and the centre too.", "The U lowers the filled states of the shell that it acts on and raises the empty ones, so these figures depend on its size.", "The shares of the highest filled and the lowest empty state are means over any states that are degenerate with them. Those within 0.3 eV can differ, since a flatter band nearby can outweigh that state.", "The rest of the states lies in shells that aren't named, such as most elements' outer s, or in no orbital, as between the atoms. Most metals' empty p shells aren't projected on, so their neighbours' counts and shares take in part of that weight.", "The empty d shell of Ca is projected on for the shares, and not for the counts.", "The d shell of Ca is wide enough to take in part of the neighbours' states, so its weight in the filled states can be too high.", "These states are calculated without spin–orbit coupling, which would split Br 4p and Tl 6p.", "The remaining notes are on the crystal's structure and ground state.", "In our tests on five chlorides and bromides, the gap in r²SCAN with a U was up to 1.5 eV too narrow.", "r²SCAN+U+rVV10 can choose the wrong magnetic order, or give one to a crystal that really has none."], "structure": {"cell": {"a": 7.121, "c": 12.936}, "sites": [["Tl", "1a", 0, 0, 0], ["Tl", "1b", 0, 0, 0.5], ["Ca", "2d", "1/3", "2/3", 0.2311], ["Mn", "2d", "1/3", "2/3", 0.7461], ["Br", "6g", 0.009, 0.3777, 0.6432], ["Br", "6g", 0.0327, 0.6844, 0.8823]], "relaxed_in": "r²SCAN+U+rVV10 (U = 1.7 eV on Mn)", "starting_structure": "a calculated one from the Alexandria database"}, "values": {"filled_shells": {"Tl 6s": {"electrons_per_atom": 1.6, "centre_eV": -4.22, "lower_mark_eV": -7.3, "upper_mark_eV": -0.2}, "Tl 6p": {"electrons_per_atom": 1.1, "centre_eV": null, "lower_mark_eV": null, "upper_mark_eV": -1.5}, "Mn 3d": {"electrons_per_atom": 5.2, "centre_eV": -3.33, "lower_mark_eV": -4.1, "upper_mark_eV": -1.1}, "Br 4p": {"electrons_per_atom": 5.5, "centre_eV": -1.93, "lower_mark_eV": -3.6, "upper_mark_eV": -0.7}}, "shares_within_0.3_eV_of_the_valence_band_top_percent": {"Br 4p": 68, "Tl 6s": 18, "Mn 3d": 10, "Ca 3d": 1, "Tl 6p": 1, "the rest": 2}, "shares_within_0.3_eV_of_the_conduction_band_bottom_percent": {"Br 4p": 55, "Tl 6s": 35, "Mn 3d": 4, "Ca 3d": 2, "Tl 6p": 1, "the rest": 4}, "shares_of_the_highest_filled_state_percent": {"Br 4p": 68, "Tl 6s": 21, "Mn 3d": 7, "Ca 3d": 1, "the rest": 2}, "shares_of_the_lowest_empty_state_percent": {"Br 4p": 55, "Tl 6s": 35, "the rest": 9}}, "ground_state": {"method": "r²SCAN+U+rVV10", "program": "our DFT code", "energy_above_hull_meV_per_atom": 63, "magnetic_order": "antiferromagnetic"}, "notes_on_the_results": {"notes": ["Part of Tl 6p lies far down, among the s bands, which pull its lower mark down to −14.6 eV, and can pull its centre too, which comes out at −5.94 eV, so neither is given as a value.", "The remaining notes are on the crystal's structure and ground state.", "The crystal's relaxation began in space group P-31c with 18 atoms in the primitive cell, and didn't keep that symmetry.", "Against the structure on which the magnetic orders were first compared, the lowest one's relaxation shifts atoms by up to 0.24 Å."]}, "run_times": {"this_property": ["Our DFT code, r²SCAN+U+rVV10 single point with density of states, 2 runs (36 atoms, 75 k-points, 243-point k-mesh for the density of states, spin-polarised): 14 to 15 min each on 16 vCPUs (Intel Xeon).", "Of these, the runs added for the analysis of the shells (methods run: r²SCAN+U+rVV10) used 4.0 vCPU-hours.", "Of these, the runs added for the analysis of the band edges (methods run: r²SCAN+U+rVV10) used 3.8 vCPU-hours.", "A calculation may also rest on runs that weren't added for it."]}}